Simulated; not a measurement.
{"formula": "Mg2ZnSeS2", "space_group": "Cmc2_1", "property": "orbital make-up of the electronic states", "method": {"name": "r²SCAN, with Löwdin's projections of the states", "program": "our DFT code", "known_error": "In our tests on 61 crystals, our DFT code and VASP agreed within 0.05 eV on a centre and 1 point on a share nine times in ten, but another choice of orbitals often changes a share by 10 to 60% of itself, and typically moves a centre by 0.1 eV, or by 0.3 for an early metal's d and 0.7 for a metal's p."}, "notes": ["Our DFT code projects the states on free atoms' orbitals, made orthogonal by Löwdin's method, and our own script averages over energy, so counts and shares are approximate.", "A shell's centre is the mean energy of the middle 80% of its filled states, over all its element's atoms, and its marks are the means around their 10% and 90% points. Its count includes its share of the bonds, so a formally empty shell has one too.", "In our tests against measurement (in arXiv:1505.05245 and arXiv:2007.11150), r²SCAN put the d states of Zn and Cd 1.6 to 3.2 eV too high.", "Energies are from the valence-band top, and states are counted down to −17 eV. A shell may have gaps between its marks, so its centre is a mean and needn't be a level. Weight in a distant band can pull a mark far out, and the centre too.", "The shares of the highest filled and the lowest empty state are means over any states that are degenerate with them. Those within 0.3 eV can differ, since a flatter band nearby can outweigh that state.", "These states are calculated without spin–orbit coupling, which would split Se 4p.", "The remaining notes are on the crystal's structure and ground state.", "The gap in r²SCAN is typically 20 to 30% too narrow, by our tests."], "caution": "Some of these results are doubtful; see the notes after them.", "values": {"filled_shells": {"Zn 3d": {"electrons_per_atom": 10.0, "centre_eV": -5.62, "lower_mark_eV": -5.8, "upper_mark_eV": -5.1}, "Se 4p": {"electrons_per_atom": 5.3, "centre_eV": -1.43, "lower_mark_eV": -3.8, "upper_mark_eV": -0.3}, "S 3p": {"electrons_per_atom": 5.4, "centre_eV": -1.89, "lower_mark_eV": -3.6, "upper_mark_eV": -0.7}}, "shares_within_0.3_eV_of_the_valence_band_top_percent": {"Se 4p": 54, "S 3p": 39, "Zn 3d": 4, "the rest": 3}, "shares_within_0.3_eV_of_the_conduction_band_bottom_percent": {"S 3p": 3, "Se 4p": 2, "the rest": 95}, "shares_of_the_highest_filled_state_percent": {"Se 4p": 51, "S 3p": 43, "Zn 3d": 4, "the rest": 2}, "shares_of_the_lowest_empty_state_percent": {"S 3p": 1, "the rest": 99}}, "structure": {"cell": {"a": 11.992, "b": 6.971, "c": 6.533}, "sites": [["Mg", "8b", 0.1706, 0.1626, 0], ["Zn", "4a", 0, 0.325, 0.4846], ["Se", "4a", 0, 0.3421, 0.8608], ["S", "8b", 0.163, 0.1692, 0.376]], "relaxed_in": "r²SCAN", "starting_structure": "a calculated one from the Alexandria database"}, "ground_state": {"method": "r²SCAN", "program": "our DFT code", "energy_above_hull_meV_per_atom": 35, "magnetic_order": "none"}, "notes_on_the_results": {"notes": ["The rest of the states lies in shells that aren't named, such as most elements' outer s, or in no orbital, as between the atoms. At the conduction-band bottom it is so large that the named shells are a poor description. Most metals' empty p shells aren't projected on, so their neighbours' counts and shares take in part of that weight."]}, "run_times": {"this_property": ["Our DFT code, r²SCAN single point with density of states (12 atoms, 4×4×4 k-mesh, 9×9×9 k-mesh for the density of states): 32 s on 16 vCPUs (Intel Xeon)."]}}